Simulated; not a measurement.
{"formula": "Zn3TeSe2", "space_group": "Cc", "property": "infrared spectrum", "method": {"name": "r²SCAN+rVV10, from the harmonic vibrations at Γ and the Born charges, with the response to a field in r²SCAN", "program": "dft", "known_error": "In our tests of r²SCAN on 200 measured infrared and Raman lines of 41 crystals, half of the frequencies were within 1.6% and nine in ten within 7%, soft ones worst, but no intensity was compared with a measurement."}, "notes": ["By symmetry, the optical modes are 16A′ + 17A″, seen in both Raman and infrared spectra.", "Only a few kinds of bond are examined in naming a mode's motion, so it may also stretch others.", "The lines are at their harmonic, transverse frequencies. Stability away from Γ wasn't calculated. Intensities are areas, averaged over directions and for a mole of the formula as it's written. A relative one has the largest as 100. Brackets give the direction of the field that is absorbed. Only the main shares of the kinetic energy are given.", "The values leave out spin–orbit coupling.", "The remaining notes are on the crystal's structure and ground state.", "The gap in r²SCAN+rVV10 is typically 20 to 30% too narrow, by our tests.", "With spin–orbit coupling a gap in r²SCAN+rVV10 is usually too narrow, so it needn't be nearer the real one than the gap without."], "structure": {"cell": {"a": 7.088, "b": 12.278, "c": 7.086, "beta": 109.43}, "sites": [["Zn", "4a", 0, 0.0824, 0], ["Zn", "4a", 0.0215, 0.2409, 0.5016], ["Zn", "4a", 0.0264, 0.4066, 0.0202], ["Te", "4a", 0.3911, 0.0853, 0.1315], ["Se", "4a", 0.39, 0.2541, 0.6326], ["Se", "4a", 0.3912, 0.4172, 0.1319]], "relaxed_in": "r²SCAN+rVV10", "starting_structure": "a calculated one from the Alexandria database"}, "values": {"infrared_active_lines": 33, "strongest_line_cm-1": 207, "its_intensity_km_per_mol": 187, "total_intensity_km_per_mol": 984, "highest_polar_longitudinal_frequency_cm-1": 242, "lines": [{"frequency_cm-1": 49, "symmetry": "A″ (∥ b)", "relative_intensity": 0, "raman_active": true, "kinetic_energy": "Zn 46%, Te 28%, Se 26%"}, {"frequency_cm-1": 49, "symmetry": "A′ (⊥ b)", "relative_intensity": 0, "raman_active": true, "kinetic_energy": "Zn 46%, Te 27%, Se 27%"}, {"frequency_cm-1": 62, "symmetry": "A″ (∥ b)", "relative_intensity": 0, "raman_active": true, "kinetic_energy": "Zn 49%, Te 32%, Se 19%"}, {"frequency_cm-1": 65, "symmetry": "A′ (⊥ b)", "relative_intensity": 0, "raman_active": true, "kinetic_energy": "Zn 55%, Se 30%, Te 15%"}, {"frequency_cm-1": 70, "symmetry": "A′ (⊥ b)", "relative_intensity": 0, "raman_active": true, "kinetic_energy": "Zn 55%, Se 27%, Te 18%"}, {"frequency_cm-1": 72, "symmetry": "A″ (∥ b)", "relative_intensity": 0, "raman_active": true, "kinetic_energy": "Zn 58%, Se 28%"}, {"frequency_cm-1": 86, "symmetry": "A″ (∥ b)", "relative_intensity": 0, "raman_active": true, "kinetic_energy": "Zn 58%, Se 24%, Te 19%"}, {"frequency_cm-1": 87, "symmetry": "A′ (⊥ b)", "relative_intensity": 0, "raman_active": true, "kinetic_energy": "Zn 58%, Se 24%, Te 17%"}, {"frequency_cm-1": 89, "symmetry": "A′ (⊥ b)", "relative_intensity": 0, "raman_active": true, "kinetic_energy": "Zn 63%, Se 22%, Te 15%"}, {"frequency_cm-1": 92, "symmetry": "A″ (∥ b)", "relative_intensity": 0, "raman_active": true, "kinetic_energy": "Zn 62%, Se 24%"}, {"frequency_cm-1": 152, "symmetry": "A′ (⊥ b)", "relative_intensity": 0, "raman_active": true, "kinetic_energy": "Zn 39%, Se 34%, Te 27%"}, {"frequency_cm-1": 152, "symmetry": "A″ (∥ b)", "relative_intensity": 1, "raman_active": true, "kinetic_energy": "Te 39%, Zn 35%, Se 26%"}, {"frequency_cm-1": 158, "symmetry": "A″ (∥ b)", "relative_intensity": 0, "raman_active": true, "kinetic_energy": "Se 43%, Zn 36%, Te 20%"}, {"frequency_cm-1": 158, "symmetry": "A′ (⊥ b)", "relative_intensity": 0, "raman_active": true, "kinetic_energy": "Se 45%, Zn 32%, Te 23%"}, {"frequency_cm-1": 163, "symmetry": "A″ (∥ b)", "relative_intensity": 0, "raman_active": true, "kinetic_energy": "Zn 65%, Se 23%", "motion": "stretches Zn–Te"}, {"frequency_cm-1": 177, "symmetry": "A″ (∥ b)", "relative_intensity": 5, "raman_active": true, "kinetic_energy": "Zn 66%, Te 20%", "motion": "stretches Zn–Te"}, {"frequency_cm-1": 178, "symmetry": "A′ (⊥ b)", "relative_intensity": 10, "raman_active": true, "kinetic_energy": "Zn 69%, Te 25%", "motion": "stretches Zn–Te"}, {"frequency_cm-1": 184, "symmetry": "A′ (⊥ b)", "relative_intensity": 46, "raman_active": true, "kinetic_energy": "Zn 71%, Te 27%", "motion": "stretches Zn–Te"}, {"frequency_cm-1": 184, "symmetry": "A″ (∥ b)", "relative_intensity": 1, "raman_active": true, "kinetic_energy": "Zn 69%, Te 24%", "motion": "stretches Zn–Te"}, {"frequency_cm-1": 189, "symmetry": "A′ (⊥ b)", "relative_intensity": 22, "raman_active": true, "kinetic_energy": "Zn 63%, Te 34%", "motion": "stretches Zn–Te"}, {"frequency_cm-1": 191, "symmetry": "A″ (∥ b)", "relative_intensity": 22, "raman_active": true, "kinetic_energy": "Zn 61%, Te 28%", "motion": "stretches Zn–Te"}, {"frequency_cm-1": 194, "symmetry": "A″ (∥ b)", "relative_intensity": 47, "raman_active": true, "kinetic_energy": "Zn 47%, Se 46%", "motion": "stretches Zn–Se"}, {"frequency_cm-1": 199, "symmetry": "A′ (⊥ b)", "relative_intensity": 80, "raman_active": true, "kinetic_energy": "Zn 50%, Se 48%", "motion": "stretches Zn–Se"}, {"frequency_cm-1": 201, "symmetry": "A′ (⊥ b)", "relative_intensity": 35, "raman_active": true, "kinetic_energy": "Se 51%, Zn 46%", "motion": "stretches Zn–Se"}, {"frequency_cm-1": 202, "symmetry": "A′ (⊥ b)", "relative_intensity": 32, "raman_active": true, "kinetic_energy": "Se 49%, Zn 47%", "motion": "stretches Zn–Se"}, {"frequency_cm-1": 202, "symmetry": "A″ (∥ b)", "relative_intensity": 40, "raman_active": true, "kinetic_energy": "Zn 48%, Se 43%", "motion": "stretches Zn–Se"}, {"frequency_cm-1": 204, "symmetry": "A″ (∥ b)", "relative_intensity": 13, "raman_active": true, "kinetic_energy": "Se 61%, Zn 39%", "motion": "stretches Zn–Se"}, {"frequency_cm-1": 207, "symmetry": "A′ (⊥ b)", "relative_intensity": 100, "raman_active": true, "kinetic_energy": "Se 50%, Zn 49%", "motion": "stretches Zn–Se"}, {"frequency_cm-1": 210, "symmetry": "A″ (∥ b)", "relative_intensity": 4, "raman_active": true, "kinetic_energy": "Se 55%, Zn 44%", "motion": "stretches Zn–Se"}, {"frequency_cm-1": 215, "symmetry": "A″ (∥ b)", "relative_intensity": 31, "raman_active": true, "kinetic_energy": "Se 60%, Zn 36%", "motion": "stretches Zn–Se"}, {"frequency_cm-1": 216, "symmetry": "A′ (⊥ b)", "relative_intensity": 4, "raman_active": true, "kinetic_energy": "Se 59%, Zn 36%", "motion": "stretches Zn–Se"}, {"frequency_cm-1": 222, "symmetry": "A′ (⊥ b)", "relative_intensity": 22, "raman_active": true, "kinetic_energy": "Se 59%, Zn 38%", "motion": "stretches Zn–Se"}, {"frequency_cm-1": 222, "symmetry": "A″ (∥ b)", "relative_intensity": 11, "raman_active": true, "kinetic_energy": "Se 58%, Zn 39%", "motion": "stretches Zn–Se"}]}, "ground_state": {"method": "r²SCAN+rVV10", "program": "dft", "energy_above_hull_meV_per_atom": 14, "magnetic_order": "none"}, "notes_on_the_results": {"notes": ["The Born charges, as means over directions and each element's atoms, are 2.04 for Zn, −1.74 for Te and −2.19 for Se."]}, "run_times": {"this_property": ["r²SCAN+rVV10 finite-difference Γ-point phonons with their ground state (12 atoms, 60 k-points): 3.9 min on 16 vCPUs (AMD EPYC).", "r²SCAN DFPT permittivity and Born charges with their ground state (12 atoms, 60 k-points, 6×6×6 k-mesh for the density and further k-points of its own for the field's response): 2.1 min on 16 vCPUs (AMD EPYC).", "Together these used 96 vCPU-minutes."]}}